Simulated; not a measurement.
{"material": "amorphous Sb₄₀Ge₂₅Te₃₅", "family": "selector and phase-change alloys", "design": {"base": "Ge", "second": "Te", "second_percent": 35, "third": "Sb", "third_percent": 40, "fourth": null, "fourth_percent": 0}, "nominal_atomic_percent": {"Ge": 25.0, "Sb": 40.0, "Te": 35.0}, "method": "One cell of this glass, which learned potentials quenched from the melt and DFT then relaxed. One cell's values scatter about the glass's. The melts were cooled under a load, which was chosen to bring six trial glasses near their measured densities. So fast a quench leaves more disorder than a real glass has, and the composition may really crystallise or unmix. The cells were relaxed in r²SCAN+rVV10 at one k-point, without spin, first by VASP and then more tightly by our DFT code, which moved this cell's atoms by up to 0.84 Å. The density, the neighbours, the spectrum and HSE06's levels are our DFT code's, of the cells as it left them. The moduli, the formation energy and any dielectric constant are VASP's, of the cells as VASP had left them. A cell counts as relaxed if no force is over 0.15 eV/Å. A learned potential proposes how the ions follow a strain or a field, and directions in which it slides are pinned. That can leave one cell's modulus a fifth too high. The moduli are Voigt's averages, an upper bound. Neighbours are counted within 0.4 Å of the sum of their covalent radii but not across four-membered rings, and their means are over the atoms. The mean bond length averages each kind of bond's median. The formation energy is from the elements' crystals and molecules, whose runs had their own cutoff and k-meshes, with no correction. The electrons' responses are plain r²SCAN's. The spectrum is our DFT code's, of independent electrons on a 2×2×2 mesh, with the empty bands raised by HSE06's shift. Tauc's line is fitted where α is 100,000 to 400,000 per cm. The index is at 1550 nm, from that spectrum alone. The index leaves out the defects' absorption, below the Tauc gap or under 0.25 eV in r²SCAN. A nearly gapless cell's index can be a fifth from the others'. In plain r²SCAN this cell's gap is 0.39 eV at Γ, but 0.10 eV on the spectrum's mesh, so a gap at Γ overstates its band gap.", "check_against_measurements": {"summary": "Against measurements on chalcogenide films and glasses, this method's mean error, and its root-mean-square error in a change, were: density 3% low and 4% (32 cases, and 1 with no value); Young's modulus 14% low and 20% (32 cases); index 7% high and 11% (18 cases); dielectric constant κ 4% high and 24% (8 cases, and 2 with no value); Tauc gap 22% low and 29% (27 cases). Over amorphous materials of all sorts, they were 1% high and 2% for 50 bond lengths, and 1% high and 13% for 53 coordination numbers. Between like materials the Tauc gap did no better than predicting no change. There were too few cases to judge dielectric constant κ. No formation energy or thermal conductivity was compared. The check didn't have our DFT code's relaxation, spectra and levels, so the errors with those are untested.", "properties": {"density": {"bar": "met", "least_change_taken_as_resolved": "10%"}, "Young's modulus": {"bar": "missed, with an error in a change of 20%, against a bar of 13% and 44% for predicting no change", "least_change_taken_as_resolved": "22%"}, "refractive index": {"bar": "missed, with an error in a change of 11%, against a bar of 3.5% and 22% for predicting no change", "least_change_taken_as_resolved": "13%"}, "mean bond length": {"bar": "missed, with an error in a change of 2.7% among films, against a bar of 2% and 22% for predicting no change", "least_change_taken_as_resolved": "4%"}, "mean coordination number": {"bar": "missed, with an error in a change of 13% (15% among films), against a bar of 10% and 69% for predicting no change", "least_change_taken_as_resolved": "17%"}}, "failed": {"Tauc gap, between like materials": "an error in a change of 29%, against a bar of 9% and 24% for predicting no change"}}, "atoms_in_the_cell": {"Ge": 25, "Sb": 40, "Te": 35}, "density_g_per_cm3": 5.894, "youngs_modulus_gpa": null, "mean_coordination": 3.0, "mean_bond_length_angstrom": 2.78, "formation_energy_ev_per_atom": 0.096, "refractive_index": 5.575, "tauc_gap_ev": 0.219, "bulk_modulus_gpa": null, "shear_modulus_gpa": null, "hse06_gap_between_levels_at_gamma_ev": 0.571, "failures": ["It gave no response to a field. As VASP had left it, its gap in r²SCAN is under 0.25 eV, which is too narrow for a finite field."], "structure_from_the_learned_potential": {"cubic_cell_side_angstrom": 14.521, "positions_angstrom": {"Ge": [[3.383, 13.424, 3.525], [5.492, 11.277, 14.093], [1.951, 13.648, 10.577], [6.777, 8.22, 11.891], [13.167, 0.445, 13.12], [12.539, 2.881, 13.229], [1.062, 10.77, 0.975], [4.338, 2.207, 1.364], [6.572, 3.015, 2.113], [12.538, 13.522, 11.216], [8.746, 3.836, 8.305], [10.566, 11.866, 2.803], [4.461, 11.957, 6.979], [8.799, 5.863, 9.883], [7.463, 4.762, 13.385], [14.266, 10.687, 8.378], [12.155, 6.446, 1.038], [10.808, 9.766, 1.488], [5.887, 7.88, 8.126], [8.928, 9.943, 9.303], [6.806, 5.859, 11.285], [8.378, 7.718, 8.307], [6.916, 10.239, 3.267], [7.726, 2.3, 13.073], [14.411, 6.799, 7.878]], "Sb": [[11.937, 13.836, 5.843], [11.911, 10.922, 11.663], [12.833, 10.293, 14.371], [1.884, 7.368, 9.693], [9.158, 9.427, 11.938], [1.887, 5.181, 2.941], [4.215, 3.912, 13.857], [10.557, 2.952, 0.987], [11.321, 9.609, 5.898], [12.918, 11.645, 4.169], [5.759, 0.873, 11.939], [7.097, 11.893, 8.942], [5.593, 9.646, 10.066], [13.0, 2.306, 9.056], [9.826, 7.088, 6.104], [9.858, 5.906, 14.065], [12.841, 4.449, 10.999], [10.71, 6.956, 11.501], [12.558, 3.777, 6.578], [10.205, 14.448, 10.05], [4.009, 8.574, 2.613], [3.405, 11.026, 11.435], [3.953, 6.006, 7.957], [4.693, 4.514, 10.328], [1.712, 0.627, 6.817], [5.91, 0.829, 6.552], [12.237, 0.865, 2.094], [0.333, 3.315, 0.21], [10.061, 0.053, 3.755], [1.326, 2.789, 8.814], [8.2, 1.211, 0.947], [2.081, 2.199, 2.813], [5.396, 8.536, 14.107], [2.021, 5.63, 0.062], [3.131, 8.891, 5.274], [9.848, 2.499, 5.326], [1.064, 0.014, 14.245], [6.039, 5.436, 1.034], [8.667, 8.457, 0.539], [7.083, 2.836, 4.769]], "Te": [[7.737, 11.58, 0.961], [3.744, 11.401, 1.66], [13.342, 4.441, 2.292], [8.524, 0.053, 7.309], [13.658, 7.627, 13.754], [5.875, 9.392, 6.045], [1.858, 1.562, 11.608], [0.219, 13.049, 2.272], [5.893, 13.249, 4.614], [6.53, 2.611, 9.27], [0.795, 4.735, 6.448], [7.877, 7.667, 3.108], [13.727, 1.405, 5.077], [7.124, 5.132, 6.411], [3.387, 2.414, 5.373], [12.094, 8.14, 3.068], [4.844, 14.502, 0.042], [7.92, 13.171, 11.442], [2.243, 11.698, 5.339], [9.926, 4.545, 3.305], [2.512, 10.408, 8.72], [11.256, 13.736, 14.485], [1.071, 5.058, 11.229], [13.977, 9.305, 10.665], [8.993, 11.129, 4.831], [14.267, 8.739, 6.203], [0.951, 12.104, 12.824], [4.379, 5.888, 4.038], [3.934, 14.223, 8.613], [11.103, 11.091, 8.385], [2.843, 8.588, 12.856], [1.15, 8.461, 2.652], [11.758, 6.293, 8.194], [9.898, 2.365, 11.539], [14.174, 13.51, 9.131]]}}, "structure_relaxed_by_dft": {"cubic_cell_side_angstrom": 14.647, "positions_angstrom": {"Ge": [[3.568, 13.892, 3.544], [5.572, 10.881, 14.487], [1.603, 13.9, 10.645], [6.846, 8.254, 12.067], [13.224, 0.643, 13.17], [12.54, 3.107, 13.314], [1.248, 10.972, 0.843], [4.295, 2.14, 1.391], [6.536, 2.779, 2.326], [12.602, 13.681, 11.372], [8.682, 3.691, 8.591], [10.733, 11.974, 2.719], [4.35, 12.208, 7.445], [8.865, 5.814, 10.014], [7.465, 4.69, 13.605], [0.051, 10.775, 8.128], [12.304, 6.478, 0.813], [10.913, 9.84, 1.408], [5.955, 8.074, 8.23], [9.064, 9.892, 9.372], [6.911, 5.887, 11.47], [8.438, 7.678, 8.417], [7.102, 10.489, 3.313], [7.799, 2.217, 13.233], [14.605, 6.81, 7.74]], "Sb": [[11.99, 13.796, 5.758], [12.063, 11.032, 11.677], [12.964, 10.463, 14.407], [1.83, 7.453, 9.647], [9.262, 9.462, 12.045], [1.877, 5.239, 3.007], [4.369, 4.141, 14.263], [10.371, 3.023, 1.149], [11.308, 9.613, 5.82], [13.124, 11.723, 4.031], [6.094, 0.65, 11.874], [7.296, 11.938, 9.205], [5.607, 9.809, 10.332], [13.102, 2.386, 9.174], [9.963, 7.072, 6.258], [9.913, 5.977, 14.172], [12.985, 4.584, 11.025], [10.78, 7.018, 11.587], [12.57, 3.741, 6.658], [10.398, 0.088, 10.153], [3.914, 8.717, 2.781], [4.114, 11.515, 12.262], [4.054, 6.158, 8.113], [4.673, 4.732, 10.569], [1.355, 0.52, 6.94], [5.977, 0.119, 6.447], [12.241, 1.039, 2.037], [0.359, 3.569, 14.625], [10.143, 0.071, 3.71], [1.302, 2.794, 8.779], [8.206, 1.101, 1.007], [1.87, 2.301, 2.621], [5.351, 8.204, 14.277], [2.127, 5.851, 0.191], [3.257, 9.254, 5.519], [9.781, 2.323, 5.506], [1.02, 0.19, 14.272], [6.286, 5.329, 1.419], [8.739, 8.506, 0.54], [6.956, 2.568, 5.06]], "Te": [[7.844, 11.707, 0.846], [3.83, 11.533, 1.722], [13.444, 4.511, 2.14], [8.521, 14.492, 7.5], [13.64, 7.828, 13.625], [6.007, 9.606, 6.123], [1.798, 1.627, 11.751], [0.288, 13.151, 2.288], [6.246, 13.672, 3.89], [6.256, 2.65, 9.466], [0.739, 4.547, 6.438], [8.01, 7.892, 3.164], [13.765, 1.306, 5.153], [7.053, 4.94, 6.6], [3.267, 1.79, 5.186], [12.108, 8.033, 2.893], [4.72, 0.053, 14.474], [8.414, 13.172, 11.605], [2.492, 12.089, 5.434], [9.848, 4.416, 3.568], [2.707, 10.526, 8.83], [11.364, 13.995, 14.575], [1.082, 5.233, 11.296], [14.283, 9.615, 10.594], [9.16, 11.391, 4.878], [14.45, 8.763, 6.055], [1.139, 12.356, 12.838], [4.457, 5.85, 3.922], [3.653, 14.334, 9.034], [11.262, 10.901, 8.351], [2.946, 9.046, 13.0], [1.085, 8.691, 2.396], [11.96, 6.361, 8.292], [9.937, 2.477, 11.655], [14.083, 13.593, 9.157]]}}, "structure_as_vasp_had_left_it": {"cubic_cell_side_angstrom": 14.658, "positions_angstrom": {"Ge": [[3.616, 13.639, 3.41], [5.593, 11.263, 14.223], [1.689, 13.769, 10.566], [6.919, 8.245, 12.176], [13.314, 0.657, 13.143], [12.624, 3.116, 13.319], [1.039, 11.098, 0.967], [4.35, 2.194, 1.385], [6.613, 2.842, 2.251], [12.664, 13.715, 11.338], [8.7, 3.595, 8.731], [10.805, 11.982, 2.851], [4.389, 12.308, 7.489], [8.913, 5.775, 10.068], [7.481, 4.643, 13.584], [14.327, 10.826, 8.29], [12.293, 6.453, 0.901], [10.907, 9.843, 1.534], [6.015, 7.998, 8.223], [9.149, 9.828, 9.427], [6.937, 5.897, 11.498], [8.499, 7.619, 8.442], [7.094, 10.474, 3.385], [7.807, 2.184, 13.171], [14.616, 6.849, 7.759]], "Sb": [[11.946, 13.894, 5.783], [12.065, 11.098, 11.751], [12.914, 10.498, 14.512], [1.834, 7.43, 9.668], [9.341, 9.437, 12.131], [1.858, 5.27, 2.997], [4.322, 4.153, 14.214], [10.472, 3.026, 1.06], [11.313, 9.561, 5.82], [13.164, 11.738, 4.219], [6.041, 0.627, 11.878], [7.382, 11.898, 9.161], [5.792, 9.695, 10.309], [13.042, 2.362, 9.186], [10.0, 7.007, 6.274], [9.857, 5.952, 14.292], [13.001, 4.583, 11.027], [10.814, 6.947, 11.709], [12.501, 3.757, 6.691], [10.414, 0.017, 10.112], [3.918, 8.686, 2.867], [3.71, 11.249, 11.592], [4.067, 6.12, 8.105], [4.662, 4.781, 10.621], [1.427, 0.578, 6.809], [5.966, 0.125, 6.298], [12.298, 0.993, 2.015], [0.36, 3.517, 14.637], [10.132, 0.042, 3.628], [1.234, 2.766, 8.747], [8.268, 1.12, 0.944], [1.995, 2.295, 2.751], [5.374, 8.51, 14.33], [2.078, 5.849, 0.159], [3.288, 9.188, 5.642], [9.781, 2.326, 5.431], [1.124, 0.229, 14.247], [6.276, 5.38, 1.31], [8.713, 8.54, 0.669], [6.961, 2.609, 4.997]], "Te": [[7.867, 11.635, 0.938], [3.752, 11.547, 1.598], [13.48, 4.446, 2.178], [8.476, 14.553, 7.487], [13.607, 7.861, 13.727], [6.051, 9.61, 6.174], [1.912, 1.522, 11.764], [0.206, 13.228, 2.437], [6.317, 13.637, 3.765], [6.191, 2.666, 9.51], [0.69, 4.593, 6.486], [7.977, 7.85, 3.274], [13.688, 1.428, 5.116], [7.059, 4.915, 6.617], [3.313, 2.129, 5.294], [12.176, 8.042, 2.988], [4.724, 0.085, 14.494], [8.426, 13.128, 11.58], [2.544, 12.012, 5.452], [9.878, 4.417, 3.501], [2.565, 10.757, 8.894], [11.416, 14.016, 14.508], [1.118, 5.181, 11.246], [14.257, 9.624, 10.724], [9.175, 11.379, 4.953], [14.527, 8.796, 6.059], [1.074, 12.282, 13.049], [4.472, 5.893, 3.904], [3.615, 14.558, 8.835], [11.297, 10.983, 8.329], [2.951, 8.843, 12.874], [1.09, 8.693, 2.43], [12.011, 6.439, 8.383], [9.903, 2.447, 11.54], [14.076, 13.666, 9.073]]}}, "notes_on_the_results": {"why_null": "Values of youngs_modulus_gpa, bulk_modulus_gpa and shear_modulus_gpa that aren't known to be sound are left out."}, "run_times": ["melt and quench on a learned NEP in LAMMPS, and an anneal on PET-MAD-S 1.6, 6 runs (100 atoms): 1,322 to 1,473 s each on 4 vCPUs (AMD EPYC).", "r²SCAN+rVV10 relaxation in our DFT code, 6 runs (100 atoms): 77 to 226 s each on 8 vCPUs (AMD EPYC).", "r²SCAN optical spectrum and HSE06 levels in our DFT code, 6 runs (100 atoms): 114 to 220 s each on 16 vCPUs (AMD EPYC, Intel Xeon)."]}